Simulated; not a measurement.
{"series": "Conductors on both sides of about 3 S atoms per nm²", "what_changes": "the conductor", "about": "These values are gathered from the members' own records, and the series may have further members that aren't given here. A pair of members is compared in the methods that have both. The methods disagree on it if two put it in opposite orders, each by more than any stated margin, and it's otherwise too close to tell if one is within that margin. Signs are counted likewise. A percentage is null where the mean size is within the margin. Agreement between methods doesn't show that they're right.", "quantities": [{"quantity": "the specific resistance at 300 K, in fΩ m²", "methods_and_checks": ["Landauer transmission at zero bias between perfect leads, by plane-wave DFT, with every method on one structure. The value is 1/G − (1/G₁ + 1/G₂)/2, where G₁ and G₂ are the ballistic conductances of the two leads alone. A join with foreign atoms is in the lowest form that was found with the conductors' faces free to rearrange, and not as a process would leave it. Leads of one conductor are aligned or twinned, so their clean join has no ordinary grain boundary and little or no resistance, whereas two conductors' has its own. Its values can differ twofold between nearly tied forms, or between repeats. This method missed its lab check. On sharp joins of 27 pairs of elemental metals, the main method differed from the resistances measured in cold, mostly sputtered multilayers by a factor of 1.8 on average, with 16 too high, and several off by over threefold. A magnet counted by a quarter of the sum of its two spins' resistances. Without the 4 pairs that mix most in those samples the mean factor was 1.6. Where two pairs' measurements differ by over 75%, it ordered them rightly 83% of the time. Through a layer of h-BN it was many orders of magnitude under the one measurement, whose transferred sheet may not have been in clean contact. We found no usable measurement for a conducting liner, a residue or a compound's join."], "members": [{"member": "Cu(111)", "note": "It has 3.0 per nm². From the bottom up, the repeat's layers of atoms around the S are 12 Cu / 12 Cu / 10 Cu + 2 S / 12 Cu / 12 Cu, with 2.1, 2.1, 2.1 and 2.1 Å between their mean heights. The plane there that the fewest bonds between the leads' atoms cross has 83% as many as in the lower crystal, counting a bond as fading from 2.6 to 2.91 Å. Other forms, in r²SCAN: 0.375 (0.00 J/m² higher) and 0.385 (0.00 J/m² higher).", "r²SCAN": 0.377, "PBEsol": 0.358, "LAK": 0.395}, {"member": "Ir(111)", "note": "It has 3.5 per nm². From the bottom up, the repeat's layers of atoms around the S are 9 Ir / 6 Ir + 2 S / 9 Ir, with 2.2 and 2.2 Å between their mean heights. The plane there that the fewest bonds between the leads' atoms cross has 67% as many as in the lower crystal, counting a bond as fading from 2.8 to 3.13 Å. Other forms, in r²SCAN: 0.31 (0.02 J/m² higher) and 0.315 (0.04 J/m² higher).", "r²SCAN": 0.493, "PBEsol": 0.481, "LAK": 0.514, "PBEsol+SOC": 0.535}, {"member": "Mo(110)", "note": "It has 3.6 per nm². From the bottom up, the repeat's layers of atoms around the S are 8 Mo / 6 Mo + 2 S / 8 Mo, with 2.2 and 2.2 Å between their mean heights. The plane there that the fewest bonds between the leads' atoms cross has 80% as many as in the lower crystal, counting a bond as fading from 2.81 to 3.14 Å. Other forms, in r²SCAN: 0.411 (0.05 J/m² higher) and 0.619 (0.11 J/m² higher).", "r²SCAN": 0.655, "PBEsol": 0.619, "LAK": 0.696}, {"member": "Rh(111)", "note": "It has 3.6 per nm². From the bottom up, the repeat's layers of atoms around the S are 9 Rh / 7 Rh + 2 S / 9 Rh, with 2.2 and 2.2 Å between their mean heights. The plane there that the fewest bonds between the leads' atoms cross has 70% as many as in the lower crystal, counting a bond as fading from 2.77 to 3.09 Å. Other forms, in r²SCAN: 0.362 (0.00 J/m² higher) and 0.253 (0.01 J/m² higher).", "r²SCAN": 0.294, "PBEsol": 0.298, "LAK": 0.289}, {"member": "Ru(0001)", "note": "It has 3.5 per nm². From the bottom up, the repeat's layers of atoms around the S are 9 Ru / 9 Ru / 8 Ru + 1 S / 8 Ru + 1 S / 9 Ru / 9 Ru, with 2.1, 2.1, 2.2, 2.1 and 2.1 Å between their mean heights. The plane there that the fewest bonds between the leads' atoms cross has 81% as many as in the lower crystal, counting a bond as fading from 2.72 to 3.04 Å. Other forms, in r²SCAN: 0.397 (0.03 J/m² higher) and 0.445 (0.04 J/m² higher).", "r²SCAN": 0.379, "PBEsol": 0.385, "LAK": 0.376}, {"member": "W(110)", "note": "It has 3.5 per nm². From the bottom up, the repeat's layers of atoms around the S are 8 W / 8 W / 1 S / 7 W / 1 S / 8 W / 8 W, with 2.2, 1.5, 0.8, 0.8, 1.5 and 2.2 Å between their mean heights. Those foreign atoms have 1 bond to each other. The plane there that the fewest bonds between the leads' atoms cross has 84% as many as in the lower crystal, counting a bond as fading from 2.83 to 3.16 Å. Other forms, in r²SCAN: 0.603 (0.04 J/m² higher).", "r²SCAN": 0.602, "PBEsol": 0.553, "LAK": 0.649, "PBEsol+SOC": 0.707}], "agreement": {"margin": 0.02, "all methods": {"on_each_member's_sign": {"agree": 6, "disagree": 0}, "on_each_pair's_order": {"agree": 14, "disagree": 0, "too_close_to_tell": 1}}, "PBEsol against r²SCAN": {"on_each_member's_sign": {"agree": 6, "disagree": 0}, "on_each_pair's_order": {"agree": 14, "disagree": 0, "too_close_to_tell": 1}, "mean_difference": -0.0177, "mean_absolute_difference_as_percent_of_the_mean_size": 4.5, "mean_absolute_difference_in_changes_between_members_as_percent_of_their_mean_size": 15.5}, "LAK against r²SCAN": {"on_each_member's_sign": {"agree": 6, "disagree": 0}, "on_each_pair's_order": {"agree": 14, "disagree": 0, "too_close_to_tell": 1}, "mean_difference": 0.0198, "mean_absolute_difference_as_percent_of_the_mean_size": 4.8, "mean_absolute_difference_in_changes_between_members_as_percent_of_their_mean_size": 15.2}, "PBEsol+SOC against r²SCAN": {"on_each_member's_sign": {"agree": 2, "disagree": 0}, "on_each_pair's_order": {"agree": 1, "disagree": 0}, "mean_difference": 0.0735, "mean_absolute_difference_as_percent_of_the_mean_size": 13.4, "mean_absolute_difference_in_changes_between_members_as_percent_of_their_mean_size": 57.8}}}, {"quantity": "the least work of separation that was found, with the foreign atoms free to take either face, in J/m²", "methods_and_checks": ["Plane-wave DFT, at 0 K, with the other methods as single points. A join with foreign atoms is in the lowest form that was found with the conductors' faces free to rearrange, and not as a process would leave it. Leads of one conductor are aligned or twinned, so their clean join has no ordinary grain boundary and little or no resistance, whereas two conductors' has its own. Its values can differ twofold between nearly tied forms, or between repeats. The work of separation is the least that was found for a cut at the join, with the foreign atoms free to take any place on either face, so a fast crack may need more. The leads' atoms only relax after each such move, though that can rebuild a face. None comes from or goes to the bulk on parting, so the faces keep any vacancies of the join. Works of adhesion missed our lab check, on 12 similar pairs, nearly all with Cu. Clean cells at 0 K differed from the measurements, most of which were made hot, by 99% of their size on average (10 too high)."], "members": [{"member": "Cu(111)", "note": "It has 3.0 per nm². From the bottom up, the repeat's layers of atoms around the S are 12 Cu / 12 Cu / 10 Cu + 2 S / 12 Cu / 12 Cu, with 2.1, 2.1, 2.1 and 2.1 Å between their mean heights. The plane there that the fewest bonds between the leads' atoms cross has 83% as many as in the lower crystal, counting a bond as fading from 2.6 to 2.91 Å.", "r²SCAN": 2.39, "PBEsol": 2.62, "RPBE": 1.65}, {"member": "Ir(111)", "note": "It has 3.5 per nm². From the bottom up, the repeat's layers of atoms around the S are 9 Ir / 6 Ir + 2 S / 9 Ir, with 2.2 and 2.2 Å between their mean heights. The plane there that the fewest bonds between the leads' atoms cross has 67% as many as in the lower crystal, counting a bond as fading from 2.8 to 3.13 Å. On parting, 2 Ir of the leads moved by over 1 Å (up to 2.7), and the work includes whatever that rebuilding gains.", "r²SCAN": 3.39, "PBEsol": 3.77, "RPBE": 2.56}, {"member": "Mo(110)", "note": "It has 3.6 per nm². From the bottom up, the repeat's layers of atoms around the S are 8 Mo / 6 Mo + 2 S / 8 Mo, with 2.2 and 2.2 Å between their mean heights. The plane there that the fewest bonds between the leads' atoms cross has 80% as many as in the lower crystal, counting a bond as fading from 2.81 to 3.14 Å.", "r²SCAN": 4.33, "PBEsol": 4.79, "RPBE": 3.65}, {"member": "Rh(111)", "note": "It has 3.6 per nm². From the bottom up, the repeat's layers of atoms around the S are 9 Rh / 7 Rh + 2 S / 9 Rh, with 2.2 and 2.2 Å between their mean heights. The plane there that the fewest bonds between the leads' atoms cross has 70% as many as in the lower crystal, counting a bond as fading from 2.77 to 3.09 Å. On parting, 1 Rh of the leads moved by over 1 Å (up to 1.3), and the work includes whatever that rebuilding gains.", "r²SCAN": 3.34, "PBEsol": 3.72, "RPBE": 2.49}, {"member": "Ru(0001)", "note": "It has 3.5 per nm². From the bottom up, the repeat's layers of atoms around the S are 9 Ru / 9 Ru / 8 Ru + 1 S / 8 Ru + 1 S / 9 Ru / 9 Ru, with 2.1, 2.1, 2.2, 2.1 and 2.1 Å between their mean heights. The plane there that the fewest bonds between the leads' atoms cross has 81% as many as in the lower crystal, counting a bond as fading from 2.72 to 3.04 Å. On parting, 3 Ru of the leads moved by over 1 Å (up to 2.9), and the work includes whatever that rebuilding gains.", "r²SCAN": 4.16, "PBEsol": 4.66, "RPBE": 3.41}, {"member": "W(110)", "note": "It has 3.5 per nm². From the bottom up, the repeat's layers of atoms around the S are 8 W / 8 W / 1 S / 7 W / 1 S / 8 W / 8 W, with 2.2, 1.5, 0.8, 0.8, 1.5 and 2.2 Å between their mean heights. Those foreign atoms have 1 bond to each other. The plane there that the fewest bonds between the leads' atoms cross has 84% as many as in the lower crystal, counting a bond as fading from 2.83 to 3.16 Å.", "r²SCAN": 4.59, "PBEsol": 4.96, "RPBE": 3.88}], "agreement": {"margin": 0.05, "all methods": {"on_each_member's_sign": {"agree": 6, "disagree": 0}, "on_each_pair's_order": {"agree": 14, "disagree": 0, "too_close_to_tell": 1}}, "PBEsol against r²SCAN": {"on_each_member's_sign": {"agree": 6, "disagree": 0}, "on_each_pair's_order": {"agree": 14, "disagree": 0, "too_close_to_tell": 1}, "mean_difference": 0.387, "mean_absolute_difference_as_percent_of_the_mean_size": 10.5, "mean_absolute_difference_in_changes_between_members_as_percent_of_their_mean_size": 11.0}, "RPBE against r²SCAN": {"on_each_member's_sign": {"agree": 6, "disagree": 0}, "on_each_pair's_order": {"agree": 14, "disagree": 0, "too_close_to_tell": 1}, "mean_difference": -0.76, "mean_absolute_difference_as_percent_of_the_mean_size": 20.5, "mean_absolute_difference_in_changes_between_members_as_percent_of_their_mean_size": 8.3}}}]}